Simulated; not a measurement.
{"series": "Ru on Sc's site in different crystals", "what_changes": "the host, in order of its band gap", "about": "These values are gathered from the members' own records, and the series may have further members that aren't given here. A pair of members is compared in the methods that have both. The methods disagree on it if two put it in opposite orders, each by more than any stated margin, and it's otherwise too close to tell if one is within that margin. Signs are counted likewise. A percentage is null where the mean size is within the margin. Agreement between methods doesn't show that they're right.", "quantities": [{"quantity": "the donor level, at which it stops being positive, in eV below the conduction-band bottom", "methods_and_checks": ["Each member is one guest atom in a supercell at one k-point, corrected for the cell's size, and usually by a larger cell in r²SCAN, which in narrow gaps has four. With VASP its structures were searched for in PBEsol and relaxed in r²SCAN, with rVV10 where that is named. The hybrids HSE06 and DD-RSH-CAM, in our DFT code, start mainly from those and from each other's, and r²SCAN's levels are set against HSE06's band edges, so the three aren't independent. Spin–orbit coupling is left out. Where an element has several sites, members may be on different ones. A value that isn't settled is left out, and the members' own records have further doubts. On 104 measured levels r²SCAN was 14% of the gap off on average, which passed our mark. It missed on 3d metals on a site and in Ge. On 105 measured levels HSE06 was 13% of the gap off on average, which passed our mark. It missed on 3d metals on a site, on interstitials and in Ge. On 98 measured levels DD-RSH-CAM was 16% of the gap off on average, which passed our mark. It missed on 3d metals on a site, on interstitials, in Ge, on single acceptors, on interstitial hydrogen and on 3d metals. The tests of the method as it's run here weren't blind: the calculation, and our rules for which values count, were refined after results on those cases had been seen, though nothing was fitted to them. In earlier blind tests against measurement, all three passed our mark on hydrogen and missed it on single donors, and r²SCAN passed it on 3d metals and missed it on single acceptors. A level in the gap is never negative, so the tally of signs says nothing here."], "members": [{"member": "Sc2O3 (Ia-3)", "note": "It has no larger supercell. It was also given starting structures that our other runs suggested, which other members may have lacked.", "r²SCAN": 2.78, "HSE06": 2.91, "DD-RSH-CAM": 3.77}, {"member": "ScAl7N8 (Cm)", "r²SCAN": 2.12, "HSE06": 2.26, "DD-RSH-CAM": 2.51}], "agreement": {"margin": 0.05, "all methods": {"on_each_member's_sign": {"agree": 2, "disagree": 0}, "on_each_pair's_order": {"agree": 1, "disagree": 0}}, "HSE06 against r²SCAN": {"on_each_member's_sign": {"agree": 2, "disagree": 0}, "on_each_pair's_order": {"agree": 1, "disagree": 0}, "mean_difference": 0.135, "mean_absolute_difference_as_percent_of_the_mean_size": 5.5, "mean_absolute_difference_in_changes_between_members_as_percent_of_their_mean_size": 1.5}, "DD-RSH-CAM against r²SCAN": {"on_each_member's_sign": {"agree": 2, "disagree": 0}, "on_each_pair's_order": {"agree": 1, "disagree": 0}, "mean_difference": 0.69, "mean_absolute_difference_as_percent_of_the_mean_size": 28.2, "mean_absolute_difference_in_changes_between_members_as_percent_of_their_mean_size": 90.9}}}, {"quantity": "the acceptor level, at which it turns negative, in eV above the valence-band top", "methods_and_checks": ["Each member is one guest atom in a supercell at one k-point, corrected for the cell's size, and usually by a larger cell in r²SCAN, which in narrow gaps has four. With VASP its structures were searched for in PBEsol and relaxed in r²SCAN, with rVV10 where that is named. The hybrids HSE06 and DD-RSH-CAM, in our DFT code, start mainly from those and from each other's, and r²SCAN's levels are set against HSE06's band edges, so the three aren't independent. Spin–orbit coupling is left out. Where an element has several sites, members may be on different ones. A value that isn't settled is left out, and the members' own records have further doubts. On 104 measured levels r²SCAN was 14% of the gap off on average, which passed our mark. It missed on 3d metals on a site and in Ge. On 105 measured levels HSE06 was 13% of the gap off on average, which passed our mark. It missed on 3d metals on a site, on interstitials and in Ge. On 98 measured levels DD-RSH-CAM was 16% of the gap off on average, which passed our mark. It missed on 3d metals on a site, on interstitials, in Ge, on single acceptors, on interstitial hydrogen and on 3d metals. The tests of the method as it's run here weren't blind: the calculation, and our rules for which values count, were refined after results on those cases had been seen, though nothing was fitted to them. In earlier blind tests against measurement, all three passed our mark on hydrogen and missed it on single donors, and r²SCAN passed it on 3d metals and missed it on single acceptors. A level in the gap is never negative, so the tally of signs says nothing here."], "members": [{"member": "Sc2O3 (Ia-3)", "note": "It has no larger supercell. It was also given starting structures that our other runs suggested, which other members may have lacked.", "r²SCAN": 3.69, "HSE06": 3.76, "DD-RSH-CAM": 4.6}, {"member": "ScAl7N8 (Cm)", "r²SCAN": 3.88, "HSE06": 3.71, "DD-RSH-CAM": 3.91}], "agreement": {"margin": 0.05, "all methods": {"on_each_member's_sign": {"agree": 2, "disagree": 0}, "on_each_pair's_order": {"agree": 0, "disagree": 1}}, "HSE06 against r²SCAN": {"on_each_member's_sign": {"agree": 2, "disagree": 0}, "on_each_pair's_order": {"agree": 0, "disagree": 0, "too_close_to_tell": 1}, "mean_difference": -0.05, "mean_absolute_difference_as_percent_of_the_mean_size": 3.2, "mean_absolute_difference_in_changes_between_members_as_percent_of_their_mean_size": 126.3}, "DD-RSH-CAM against r²SCAN": {"on_each_member's_sign": {"agree": 2, "disagree": 0}, "on_each_pair's_order": {"agree": 0, "disagree": 1}, "mean_difference": 0.47, "mean_absolute_difference_as_percent_of_the_mean_size": 12.4, "mean_absolute_difference_in_changes_between_members_as_percent_of_their_mean_size": 463.2}}}, {"quantity": "formation energy from the elements at 0 K, with the Fermi level in mid-gap, in eV", "methods_and_checks": ["The guest comes from its element at 0 K, and any atom that it replaces returns to its own, so no compound limits their chemical potentials. The Fermi level is in the middle of HSE06's gap, and each method has its own lowest charge there. The elements have r²SCAN's structures and magnetic orders in each method, but for weak moments and moves worth under 0.05 eV, and any change that r²SCAN found in a larger supercell is added in each. Unless it's noted otherwise, the r²SCAN and rev-vdW-DF2 values are VASP's, shifted by our DFT code's difference from it on single points in r²SCAN. The HSE06 value comes from the same code and supercells as its levels, with no dispersion forces. The rev-vdW-DF2 value comes from single points in VASP on r²SCAN's structures and spins, at each charge within 0.5 eV of the lowest in r²SCAN. HSE06's and rev-vdW-DF2's formation energies haven't been checked against measurements."], "members": [{"member": "Sc2O3 (Ia-3)", "note": "The charge in mid-gap is +1 in r²SCAN, 0 in HSE06, 0 in rev-vdW-DF2. HSE06's value rests on elemental Ru and Sc, and a hybrid is poorly suited to a metal with partly filled d bands. It has no larger supercell. It was also given starting structures that our other runs suggested, which other members may have lacked.", "r²SCAN": 7.69, "HSE06": 7.34, "rev-vdW-DF2": 7.87}, {"member": "ScAl7N8 (Cm)", "note": "HSE06's value rests on elemental Ru and Sc, and a hybrid is poorly suited to a metal with partly filled d bands.", "r²SCAN": 6.07, "HSE06": 5.83, "rev-vdW-DF2": 6.08}], "agreement": {"margin": 0.1, "all methods": {"on_each_member's_sign": {"agree": 2, "disagree": 0}, "on_each_pair's_order": {"agree": 1, "disagree": 0}}, "HSE06 against r²SCAN": {"on_each_member's_sign": {"agree": 2, "disagree": 0}, "on_each_pair's_order": {"agree": 1, "disagree": 0}, "mean_difference": -0.295, "mean_absolute_difference_as_percent_of_the_mean_size": 4.3, "mean_absolute_difference_in_changes_between_members_as_percent_of_their_mean_size": 6.8}, "rev-vdW-DF2 against r²SCAN": {"on_each_member's_sign": {"agree": 2, "disagree": 0}, "on_each_pair's_order": {"agree": 1, "disagree": 0}, "mean_difference": 0.095, "mean_absolute_difference_as_percent_of_the_mean_size": 1.4, "mean_absolute_difference_in_changes_between_members_as_percent_of_their_mean_size": 10.5}}}]}